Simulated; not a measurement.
{"formula": "Cu2MnHfS4", "space_group": "I-42m", "property": "infrared spectrum", "method": {"name": "r²SCAN, from the harmonic vibrations at Γ and the Born charges, with those charges from Berry phases, and with the electronic permittivity in PBEsol+U (U = 3.9 eV on Mn)", "program": "dft", "known_error": "In our tests of r²SCAN on 200 measured infrared and Raman lines of 41 crystals, half of the frequencies were within 1.6% and nine in ten within 7%, soft ones worst, but no intensity was compared with a measurement; none of those tests was on a magnet."}, "notes": ["By symmetry, the optical modes are 2A1 + 2B1, seen in Raman spectra alone; 4B2 + 6E, seen in both Raman and infrared spectra; and A2, seen in neither.", "Only a few kinds of bond are examined in naming a mode's motion, so it may also stretch others.", "The magnetic order has less symmetry than the atoms, and the modes are averaged over its domains, so any splitting that it causes is left out.", "The lines are at their harmonic, transverse frequencies. Stability away from Γ wasn't calculated. Intensities are areas, averaged over directions and for a mole of the formula as it's written. A relative one has the largest as 100, and is null where symmetry forbids the line. Brackets give the direction of the field that is absorbed. Only the main shares of the kinetic energy are given.", "The values leave out spin–orbit coupling.", "The remaining notes are on the crystal's structure and ground state.", "r²SCAN can choose the wrong magnetic order, or give one to a crystal that really has none."], "caution": "Some of these results are doubtful; see the notes after them.", "structure": {"cell": {"a": 5.499, "c": 10.683}, "sites": [["Cu", "4d", 0, 0.5, 0.25], ["Mn", "2a", 0, 0, 0], ["Hf", "2b", 0, 0, 0.5], ["S", "8i", 0.2499, 0.2499, 0.1326]], "relaxed_in": "r²SCAN", "starting_structure": "a calculated one from the Alexandria database"}, "values": {"infrared_active_lines": 10, "strongest_line_cm-1": 346, "its_intensity_km_per_mol": 798, "total_intensity_km_per_mol": 1864, "highest_polar_longitudinal_frequency_cm-1": 371, "lines": [{"frequency_cm-1": 54, "symmetry": "B1", "relative_intensity": null, "raman_active": true, "kinetic_energy": "Cu 89%"}, {"frequency_cm-1": 64, "symmetry": "E (⊥ c)", "relative_intensity": 0, "raman_active": true, "kinetic_energy": "Cu 50%, Hf 24%, S 18%"}, {"frequency_cm-1": 83, "symmetry": "B2 (∥ c)", "relative_intensity": 0, "raman_active": true, "kinetic_energy": "Hf 42%, Mn 30%, S 18%"}, {"frequency_cm-1": 85, "symmetry": "E (⊥ c)", "relative_intensity": 0, "raman_active": true, "kinetic_energy": "Cu 45%, Mn 24%, S 19%"}, {"frequency_cm-1": 136, "symmetry": "B2 (∥ c)", "relative_intensity": 0, "raman_active": true, "kinetic_energy": "Cu 63%, Mn 26%"}, {"frequency_cm-1": 156, "symmetry": "E (⊥ c)", "relative_intensity": 0, "raman_active": true, "kinetic_energy": "Cu 53%, Mn 30%"}, {"frequency_cm-1": 241, "symmetry": "E (⊥ c)", "relative_intensity": 32, "raman_active": true, "kinetic_energy": "S 74%, Cu 23%", "motion": "stretches Cu–S"}, {"frequency_cm-1": 270, "symmetry": "A2", "relative_intensity": null, "raman_active": false, "kinetic_energy": "S 100%", "motion": "stretches Cu–S"}, {"frequency_cm-1": 275, "symmetry": "B1", "relative_intensity": null, "raman_active": true, "kinetic_energy": "S 89%", "motion": "stretches Cu–S"}, {"frequency_cm-1": 281, "symmetry": "B2 (∥ c)", "relative_intensity": 35, "raman_active": true, "kinetic_energy": "S 63%, Mn 33%", "motion": "stretches Mn–S"}, {"frequency_cm-1": 283, "symmetry": "A1", "relative_intensity": null, "raman_active": true, "kinetic_energy": "S 100%", "motion": "stretches Mn–S"}, {"frequency_cm-1": 290, "symmetry": "E (⊥ c)", "relative_intensity": 30, "raman_active": true, "kinetic_energy": "S 73%, Mn 25%", "motion": "stretches Mn–S"}, {"frequency_cm-1": 346, "symmetry": "E (⊥ c)", "relative_intensity": 100, "raman_active": true, "kinetic_energy": "S 84%, Hf 16%"}, {"frequency_cm-1": 351, "symmetry": "B2 (∥ c)", "relative_intensity": 35, "raman_active": true, "kinetic_energy": "S 84%, Hf 15%"}, {"frequency_cm-1": 370, "symmetry": "A1", "relative_intensity": null, "raman_active": true, "kinetic_energy": "S 100%"}]}, "ground_state": {"method": "r²SCAN", "program": "dft", "energy_above_hull_meV_per_atom": 62, "magnetic_order": "antiferromagnetic"}, "notes_on_the_results": {"notes": ["Those differ slightly, which adds to the error of any difference between the runs, and can by itself fail a check.", "HSE06 gave no electronic permittivity. The response to a field didn't converge with the k-points of our usual mesh, and no finer one was run. So PBEsol stood in for HSE06, with a U of 3.9 eV on Mn. In our tests PBEsol+U's value was 8 to 34% above HSE06's in seven magnets, and 81% in one with a narrow gap, so it doesn't compare well with another crystal's in HSE06.", "The Born charges, as means over directions and each element's atoms, are 0.64 for Cu, 2.08 for Mn, 3.68 for Hf and −1.76 for S. A line's dipole needn't follow from the mean Born charges, since their principal values run from −2.88 to −0.95 for S.", "The remaining notes are on the crystal's structure and ground state.", "Without a U, the gap in r²SCAN of a compound with moments on an open d shell can be several times too narrow."]}, "run_times": {"this_property": ["r²SCAN finite-difference Γ-point phonons with their ground state (16 atoms, 48 k-points, spin-polarised): 7.1 min on 16 vCPUs (Intel Xeon).", "r²SCAN single point with Berry-phase polarisation, 18 runs (16 atoms, 100 k-points, spin-polarised): 11 to 62 s each on 16 vCPUs, summing to 11 min.", "HSE06 single point (16 atoms, 16 k-points, spin-polarised): 51 s on 16 vCPUs (Intel Xeon).", "HSE06 DFPT permittivity and Born charges with their ground state (16 atoms, 16 k-points, spin-polarised): 18 min on 32 vCPUs (Intel Xeon).", "PBEsol+U single point, 2 runs (16 atoms, spin-polarised): 12 s (36 k-points) and 57 s (128 k-points) on 4 vCPUs.", "PBEsol+U single point with band energies (16 atoms, 128 k-points, bands at 53 k-points, spin-polarised): 43 s on 16 vCPUs (Intel Xeon).", "PBEsol+U single point with band energies (16 atoms, 128 k-points, bands at 4 k-points, spin-polarised): 53 s on 4 vCPUs (Intel Xeon).", "PBEsol+U DFPT permittivity and Born charges with their ground state (16 atoms, 16 k-points, spin-polarised): 1.7 min on 16 vCPUs (Intel Xeon).", "PBEsol+U DFPT permittivity and Born charges with their ground state (16 atoms, 72 k-points, further k-points of its own for the field's response, spin-polarised): 47 s on 16 vCPUs (AMD EPYC).", "Together these used 16 vCPU-hours."]}}